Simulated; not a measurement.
{"material": "CoSi on Ga₂AsP(001)", "family": "semiconductors under one contact", "design": {"semiconductor": "Ga2AsP", "face": "(001)", "contact": "CoSi"}, "name": "CoSi on Ga₂AsP(001)", "semiconductor": "Ga2AsP", "semiconductor_face": "(001)", "contact": "CoSi", "contact_structure": "FeSi type", "contact_space_group": "P2_13", "spin": "none, so any magnetic order is left out", "terminating_element": null, "segregated_element": null, "method": "Periodic cells of alternating semiconductor and contact, each with two interfaces and its own orientation of the contact, which takes the strain. The learned potential PET-MAD chose each cell's endings and arrangement. Our DFT code then relaxed all but the semiconductor's middle in r²SCAN (PAW, 480 eV). A barrier joins r²SCAN's Fermi level to the bulk's HSE06 band edges through the electrostatic potential in that middle, with spin–orbit coupling in the valence edge. It and the interface energy are means of the cell's two interfaces. The interface energy is against the bulk semiconductor and the strained contact, whose strain energy is the learned potential's, at the chemical potentials given, which are in the middle of any range that is left free, and against the pure element for any added atoms. That with no reservoir has each cell at the potentials that favour it least, of those that the two crystals allow with the difference between the two mixed elements held as given. A relaxation has settled once its forces are under 0.12 eV/Å and the next step promises under 0.03 eV, or once they are under 0.35 eV/Å and two steps have gained under 0.03 eV.", "check_against_measurements": {"summary": "The calculated electron barriers were compared with 84 published values, for cleanly laid metals and a few silicides on 16 semiconductors, and their difference between two semiconductors under one contact was 0.42 eV off (root mean square), or 0.38 eV without two partly finished cases. Diamond, SiC, GaN and ZnO were then set aside, as their barriers had been 0.6 to 1.2 eV off in separate checks of changing the contact, and on the other eleven it was 0.30 eV off, against 0.58 eV for predicting none, with barriers that were 0.16 eV too low on average, and nearly 0.4 eV on ZnS, ZnTe and CdTe. The difference between two contacts on one III–V crystal was worse than predicting none, and so was that between two nitrides or other such compounds on Si or Ge. On Ge, counting a later comparison, six of the seven contacts that were calculated under 0.35 eV measure 0.49 to 0.60. The ordered alloys, InAs, GaSb, AlSb, AlP, BP, BAs, BeTe, CdSe, the polar faces of CdS, compound contacts on any of these but Si and Ge, hole barriers, interface energies and the effect of changing the face are unchecked.", "properties": {"electron barrier": {"bar": "missed, with an error in a change of 0.42 eV, against a bar of 0.40 and 1.50 for predicting no change, once two partly finished cases are counted", "least_change_taken_as_resolved": "0.45 eV"}}, "failed": {"a barrier's change between two contacts on one III–V crystal": "an error in a change of 0.22 eV, against a bar of 0.40 and 0.17 for predicting no change", "a barrier's change between two nitrides or other such compounds on Si or Ge": "an error in a change of 0.36 eV, against a bar of 0.40 and 0.26 for predicting no change"}}, "notes": ["arsenic's chemical potential is against its layers as r²SCAN relaxed them, which lie much further apart than in grey arsenic", "every interface is clean and at 0 K; the search lets the outer 3 to 4 Å of each crystal mix, which for a reactive metal can take up most or all of the contact, as that may be only 11 Å thick", "the search is short and can miss the lowest arrangement, and the barriers have no image lowering or band bending", "the k-mesh is shifted to leave out the zone's centre, so states at a band's very edge aren't sampled; a negative barrier means that the Fermi level lies in the band, and its size is rough", "VASP supplied the band edges' small steps from the k-mesh to the true extrema, and the spin–orbit shift", "the two mixed elements' chemical potentials differ as the energies of formation of GaAs and GaP do, or as nearly as the contact allows", "Ga₂AsP is an ordered crystal, which stands for the alloy with equal parts"], "caution": "Some of these results are doubtful; see the notes after them.", "electron_barrier_eV": 1.08, "hole_barrier_eV": 0.72, "hse06_band_gap_eV": 1.81, "interface_energy_J_per_m2": 1.84, "interface_energy_with_no_reservoir_J_per_m2": 2.03, "values_are": "means over the cells", "cells_without_a_result": 0, "barrier_standard_error_eV": 0.1, "barrier_standard_error_is": "from the 0.14 eV by which such a contact's cells usually scatter", "chemical_potentials_against_the_elements_eV": {"Ga": -0.44, "As": -0.44, "P": -0.59, "Co": -0.49, "Si": -0.49}, "cells": [{"contact_face": "(100)", "contact_strains_percent": [0.3, 0.3], "area_angstrom2": 77.2, "formula": "As25Co48Ga50P20Si47", "electron_barrier_eV": 1.1, "hole_barrier_eV": 0.7, "interface_energy_J_per_m2": 1.85, "rough_electron_barriers_at_the_semiconductors_upper_and_lower_faces_from_the_field_in_its_middle_eV": [0.95, 1.25], "k_mesh": [4, 4, 1], "largest_force_eV_per_angstrom": 0.066, "relaxation_settled": true, "thickest_mixed_layer_angstrom": 0.0, "contact_atoms": 95, "contact_atoms_over_3.6_angstrom_from_the_semiconductors": 63, "structure_from_the_learned_potential": {"lattice_angstrom": [[-7.861, 3.931, 0.0], [-3.93, -7.861, 0.0], [-2.006, -0.009, 40.307]], "species": ["Co", "Co", "Co", "Co", "Si", "Si", "Si", "Si", "Si", "Co", "Si", "Co", "Co", "Si", "Co", "Si", "Co", "Co", "Co", "Co", "Si", "Si", "Si", "Si", "Co", "Si", "Si", "Si", "Co", "Co", "Co", "Ga", "Ga", "Ga", "Ga", "Ga", "As", "As", "As", "As", "As", "Ga", "Ga", "Ga", "Ga", "Ga", "P", "P", "P", "P", "P", "Ga", "Ga", "Ga", "Ga", "Ga", "As", "As", "As", "As", "As", "Ga", "Ga", "Ga", "Ga", "Ga", "P", "P", "P", "P", "P", "Ga", "Ga", "Ga", "Ga", "Ga", "As", "As", "As", "As", "As", "Ga", "Ga", "Ga", "Ga", "Ga", "P", "P", "P", "P", "P", "Ga", "Ga", "Ga", "Ga", "Ga", "As", "As", "As", "As", "As", "Ga", "Ga", "Ga", "Ga", "Ga", "P", "P", "P", "P", "P", "Ga", "Ga", "Ga", "Ga", "Ga", "As", "As", "As", "As", "As", "Ga", "Ga", "Ga", "Ga", "Ga", "Co", "Co", "Si", "Co", "Si", "Si", "Si", "Co", "Si", "Si", "Si", "Si", "Co", "Co", "Co", "Co", "Si", "Co", "Co", "Co", "Si", "Co", "Si", "Si", "Si", "Si", "Si", "Si", "Co", "Co", "Co", "Co", "Co", "Co", "Co", "Co", "Si", "Si", "Si", "Si", "Si", "Si", "Si", "Si", "Co", "Co", "Co", "Co", "Co", "Co", "Co", "Co", "Si", "Si", "Si", "Si", "Si", "Si", "Si", "Si", "Co", "Co", "Co", "Co"], "cartesian_positions_angstrom": [[-2.225, -2.001, -15.864], [-8.145, -3.941, -15.854], [-4.183, -5.936, -15.855], [-6.185, 0.0, -15.857], [-6.348, -2.32, -15.787], [-4.382, 1.591, -15.772], [-0.431, -0.387, -15.762], [-2.379, -4.303, -15.74], [-4.133, -0.974, -15.055], [-2.349, 0.554, -14.996], [-6.073, -4.911, -14.985], [-4.332, -3.405, -14.966], [-8.272, -1.392, -14.938], [-10.01, -2.938, -14.924], [-6.312, 2.497, -14.892], [-8.033, 0.971, -14.849], [-5.883, -1.524, -13.733], [-7.859, -5.448, -13.712], [-3.978, -7.436, -13.638], [-2.0, -3.509, -13.616], [-7.648, -3.096, -13.556], [-1.784, -1.224, -13.478], [-3.746, -5.132, -13.488], [-5.759, 0.76, -13.325], [-3.721, -0.118, -13.007], [-3.962, -2.411, -12.913], [-5.954, -6.455, -12.831], [-9.78, -4.503, -12.806], [-5.712, -4.09, -12.811], [-9.676, -2.247, -12.782], [-7.641, 1.895, -12.61], [-7.94, -0.523, -12.339], [-3.901, -7.713, -11.244], [-7.374, -4.056, -11.102], [-4.396, -3.961, -10.903], [-3.882, -0.053, -10.814], [-7.849, 1.888, -10.071], [-7.857, -1.887, -9.994], [-3.913, -5.916, -9.628], [-7.859, -5.877, -9.569], [-3.949, -2.04, -9.494], [-6.023, 2.011, -8.381], [-1.82, -2.016, -8.37], [-9.7, -1.969, -8.353], [-6.036, -1.92, -8.28], [-5.886, -5.928, -8.168], [-9.833, -3.918, -6.98], [-1.923, -3.951, -6.978], [-5.914, -3.908, -6.932], [-5.933, 0.055, -6.974], [-1.941, -0.072, -6.946], [-7.861, -3.931, -5.61], [-7.861, 0.0, -5.61], [-3.93, -3.931, -5.61], [-3.93, 0.0, -5.61], [0.0, 0.0, -5.61], [-7.861, -1.965, -4.171], [-7.861, 1.965, -4.171], [-3.93, -1.965, -4.171], [-3.93, 1.965, -4.171], [-3.93, -5.896, -4.171], [-9.826, -1.965, -2.731], [-1.965, -1.965, -2.731], [-5.896, -1.965, -2.731], [-5.896, 1.965, -2.731], [-5.896, -5.896, -2.731], [-9.826, -3.931, -1.39], [-1.965, -3.931, -1.39], [-5.896, -3.931, -1.39], [-5.896, 0.0, -1.39], [-1.965, 0.0, -1.39], [-7.861, -3.931, -0.048], [-7.861, 0.0, -0.048], [-3.93, -3.931, -0.048], [-3.93, 0.0, -0.048], [0.0, 0.0, -0.048], [-7.861, -1.965, 1.39], [-7.861, 1.965, 1.39], [-3.93, -1.965, 1.39], [-3.93, 1.965, 1.39], [-3.93, -5.896, 1.39], [-9.826, -1.965, 2.83], [-1.965, -1.965, 2.83], [-5.896, -1.965, 2.83], [-5.896, 1.965, 2.83], [-5.896, -5.896, 2.83], [-9.826, -3.931, 4.172], [-1.965, -3.931, 4.172], [-5.896, -3.931, 4.172], [-5.896, 0.0, 4.172], [-1.965, 0.0, 4.172], [-7.861, -3.931, 5.513], [-7.861, 0.0, 5.513], [-3.93, -3.931, 5.513], [-3.93, 0.0, 5.513], [0.0, 0.0, 5.513], [-7.864, -1.959, 6.953], [-7.853, 1.956, 6.966], [-3.917, -1.969, 6.941], [-3.929, 1.966, 6.956], [-3.951, -5.894, 6.956], [-5.88, -1.964, 8.361], [-9.844, -1.931, 8.37], [-1.963, -1.971, 8.391], [-5.88, 1.933, 8.4], [-5.909, -5.887, 8.41], [-9.827, -3.914, 9.669], [-2.051, -0.016, 9.74], [-5.834, -3.889, 9.739], [-5.875, -0.06, 9.776], [-9.823, 0.015, 9.782], [-0.04, -0.001, 10.939], [-7.841, -3.863, 10.97], [-7.831, -0.035, 11.108], [-3.907, -3.828, 11.18], [-3.962, -0.116, 11.221], [-7.908, -5.833, 12.368], [-3.949, -5.917, 12.404], [-7.811, 2.015, 12.409], [-7.945, -2.022, 12.6], [-3.824, -2.019, 12.919], [-5.873, 2.633, 13.719], [-5.946, -5.95, 13.728], [-10.049, -2.388, 14.003], [-6.104, -2.263, 14.204], [-1.495, -2.217, 14.264], [-4.2, -2.05, 15.668], [-10.05, -4.002, 15.744], [-2.476, -0.32, 15.75], [-8.185, -0.042, 15.804], [-4.439, -4.432, 15.815], [-6.411, 1.48, 15.838], [-8.318, -2.412, 15.888], [-6.144, -5.96, 15.934], [-8.087, -4.95, 16.46], [-6.127, -0.947, 16.486], [-4.163, -6.942, 16.486], [-2.247, -3.035, 16.535], [-6.363, -3.37, 16.608], [-10.306, -1.459, 16.627], [-8.363, 2.502, 16.644], [-4.39, 0.528, 16.706], [-3.786, -1.26, 17.914], [-5.927, 2.35, 17.923], [-3.979, -3.554, 17.933], [-7.889, -1.586, 17.953], [-7.744, 0.727, 17.949], [-1.999, 0.362, 17.958], [-9.689, -3.213, 17.96], [-5.756, -5.145, 18.005], [-5.997, -2.576, 18.761], [-7.97, 3.308, 18.764], [-9.933, -0.632, 18.772], [-4.034, 1.356, 18.782], [-1.861, -2.157, 18.83], [-5.793, -0.172, 18.838], [-7.74, -4.101, 18.853], [-3.806, -6.079, 18.855], [-4.234, -1.997, 20.086], [-8.171, -0.025, 20.096], [-6.199, -5.924, 20.111], [-10.135, -3.963, 20.097], [-4.402, -4.309, 20.152], [-8.34, -2.34, 20.154], [-2.446, -0.38, 20.145], [-6.376, 1.592, 20.144], [-2.194, -2.952, 20.969], [-6.123, -0.991, 20.955], [-4.156, -6.89, 20.974], [-8.089, -4.917, 20.969], [-6.337, -3.4, 21.027], [-10.272, -1.431, 21.035], [-4.376, 0.532, 21.022], [-8.312, 2.496, 21.026], [-3.957, -3.549, 22.276], [-7.892, -1.577, 22.27], [-1.992, 0.377, 22.273], [-5.931, 2.354, 22.27], [-5.751, -5.17, 22.345], [-9.693, -3.2, 22.34], [-3.784, -1.242, 22.333], [-7.731, 0.733, 22.335], [-6.001, -2.59, 23.147], [-9.945, -0.615, 23.169], [-4.037, 1.351, 23.142], [-7.98, 3.304, 23.172], [-3.824, -6.082, 23.215], [-7.752, -4.108, 23.195], [-1.855, -2.146, 23.226], [-5.787, -0.174, 23.169]]}, "structure_relaxed_in_r2scan": {"lattice_angstrom": [[-7.861, 3.931, 0.0], [-3.93, -7.861, 0.0], [-1.985, 0.01, 40.305]], "species": ["Co", "Co", "Co", "Co", "Si", "Si", "Si", "Si", "Si", "Co", "Si", "Co", "Co", "Si", "Co", "Si", "Co", "Co", "Co", "Co", "Si", "Si", "Si", "Si", "Co", "Si", "Si", "Si", "Co", "Co", "Co", "Ga", "Ga", "Ga", "Ga", "Ga", "As", "As", "As", "As", "As", "Ga", "Ga", "Ga", "Ga", "Ga", "P", "P", "P", "P", "P", "Ga", "Ga", "Ga", "Ga", "Ga", "As", "As", "As", "As", "As", "Ga", "Ga", "Ga", "Ga", "Ga", "P", "P", "P", "P", "P", "Ga", "Ga", "Ga", "Ga", "Ga", "As", "As", "As", "As", "As", "Ga", "Ga", "Ga", "Ga", "Ga", "P", "P", "P", "P", "P", "Ga", "Ga", "Ga", "Ga", "Ga", "As", "As", "As", "As", "As", "Ga", "Ga", "Ga", "Ga", "Ga", "P", "P", "P", "P", "P", "Ga", "Ga", "Ga", "Ga", "Ga", "As", "As", "As", "As", "As", "Ga", "Ga", "Ga", "Ga", "Ga", "Co", "Co", "Si", "Co", "Si", "Si", "Si", "Co", "Si", "Si", "Si", "Si", "Co", "Co", "Co", "Co", "Si", "Co", "Co", "Co", "Si", "Co", "Si", "Si", "Si", "Si", "Si", "Si", "Co", "Co", "Co", "Co", "Co", "Co", "Co", "Co", "Si", "Si", "Si", "Si", "Si", "Si", "Si", "Si", "Co", "Co", "Co", "Co", "Co", "Co", "Co", "Co", "Si", "Si", "Si", "Si", "Si", "Si", "Si", "Si", "Co", "Co", "Co", "Co"], "cartesian_positions_angstrom": [[-2.242, -2.016, -15.841], [-8.164, -3.956, -15.837], [-4.199, -5.948, -15.84], [-6.207, -0.015, -15.829], [-6.373, -2.338, -15.79], [-4.41, 1.571, -15.782], [-0.451, -0.403, -15.772], [-2.405, -4.318, -15.748], [-4.15, -0.978, -15.051], [-2.364, 0.547, -14.984], [-6.091, -4.92, -14.988], [-4.361, -3.412, -14.948], [-8.298, -1.402, -14.93], [-10.034, -2.954, -14.935], [-6.349, 2.488, -14.885], [-8.063, 0.956, -14.857], [-5.899, -1.545, -13.727], [-7.874, -5.485, -13.726], [-4.0, -7.446, -13.626], [-2.028, -3.527, -13.602], [-7.668, -3.133, -13.557], [-1.782, -1.247, -13.503], [-3.758, -5.147, -13.484], [-5.766, 0.736, -13.363], [-3.716, -0.123, -12.998], [-3.96, -2.417, -12.922], [-5.969, -6.452, -12.83], [-9.774, -4.52, -12.833], [-5.716, -4.078, -12.792], [-9.702, -2.272, -12.798], [-7.633, 1.884, -12.614], [-7.961, -0.552, -12.404], [-3.857, -7.708, -11.252], [-7.362, -4.003, -11.076], [-4.394, -3.954, -10.894], [-3.853, -0.012, -10.81], [-7.832, 1.892, -10.057], [-7.846, -1.843, -9.971], [-3.912, -5.913, -9.615], [-7.863, -5.843, -9.56], [-3.941, -2.017, -9.494], [-6.025, 2.028, -8.361], [-1.814, -2.004, -8.366], [-9.693, -1.96, -8.343], [-6.026, -1.908, -8.269], [-5.888, -5.921, -8.164], [-9.831, -3.908, -6.963], [-1.924, -3.939, -6.969], [-5.911, -3.9, -6.927], [-5.922, 0.063, -6.957], [-1.943, -0.062, -6.936], [-7.861, -3.931, -5.61], [-7.861, 0.0, -5.61], [-3.93, -3.931, -5.61], [-3.93, 0.0, -5.61], [0.0, 0.0, -5.61], [-7.861, -1.965, -4.171], [-7.861, 1.965, -4.171], [-3.93, -1.965, -4.171], [-3.93, 1.965, -4.171], [-3.93, -5.896, -4.171], [-9.826, -1.965, -2.731], [-1.965, -1.965, -2.731], [-5.896, -1.965, -2.731], [-5.896, 1.965, -2.731], [-5.896, -5.896, -2.731], [-9.826, -3.931, -1.39], [-1.965, -3.931, -1.39], [-5.896, -3.931, -1.39], [-5.896, 0.0, -1.39], [-1.965, 0.0, -1.39], [-7.861, -3.931, -0.048], [-7.861, 0.0, -0.048], [-3.93, -3.931, -0.048], [-3.93, 0.0, -0.048], [0.0, 0.0, -0.048], [-7.861, -1.965, 1.39], [-7.861, 1.965, 1.39], [-3.93, -1.965, 1.39], [-3.93, 1.965, 1.39], [-3.93, -5.896, 1.39], [-9.826, -1.965, 2.83], [-1.965, -1.965, 2.83], [-5.896, -1.965, 2.83], [-5.896, 1.965, 2.83], [-5.896, -5.896, 2.83], [-9.826, -3.931, 4.172], [-1.965, -3.931, 4.172], [-5.896, -3.931, 4.172], [-5.896, 0.0, 4.172], [-1.965, 0.0, 4.172], [-7.861, -3.931, 5.513], [-7.861, 0.0, 5.513], [-3.93, -3.931, 5.513], [-3.93, 0.0, 5.513], [0.0, 0.0, 5.513], [-7.863, -1.96, 6.951], [-7.849, 1.958, 6.967], [-3.915, -1.969, 6.942], [-3.93, 1.966, 6.955], [-3.95, -5.896, 6.956], [-5.881, -1.97, 8.367], [-9.843, -1.939, 8.378], [-1.958, -1.979, 8.4], [-5.876, 1.931, 8.414], [-5.913, -5.891, 8.414], [-9.819, -3.917, 9.679], [-2.045, -0.016, 9.738], [-5.839, -3.898, 9.732], [-5.87, -0.065, 9.774], [-9.82, 0.004, 9.776], [-0.034, -0.003, 10.944], [-7.834, -3.865, 10.987], [-7.831, -0.045, 11.108], [-3.908, -3.844, 11.168], [-3.958, -0.132, 11.219], [-7.905, -5.847, 12.371], [-3.937, -5.927, 12.408], [-7.795, 2.007, 12.397], [-7.932, -2.01, 12.618], [-3.778, -2.05, 12.886], [-5.865, 2.635, 13.726], [-5.94, -5.996, 13.732], [-10.042, -2.349, 14.046], [-6.044, -2.24, 14.191], [-1.451, -2.227, 14.273], [-4.203, -2.065, 15.685], [-10.06, -4.022, 15.746], [-2.463, -0.328, 15.742], [-8.187, -0.049, 15.782], [-4.45, -4.432, 15.842], [-6.418, 1.456, 15.837], [-8.316, -2.434, 15.917], [-6.145, -5.952, 15.929], [-8.083, -4.947, 16.477], [-6.121, -0.952, 16.49], [-4.165, -6.947, 16.491], [-2.246, -3.033, 16.543], [-6.36, -3.368, 16.593], [-10.309, -1.46, 16.559], [-8.363, 2.497, 16.614], [-4.392, 0.533, 16.672], [-3.788, -1.245, 17.915], [-5.944, 2.35, 17.897], [-4.005, -3.548, 17.915], [-7.91, -1.569, 17.939], [-7.748, 0.734, 17.952], [-2.012, 0.364, 17.947], [-9.706, -3.203, 17.966], [-5.767, -5.146, 18.008], [-6.008, -2.571, 18.762], [-7.972, 3.309, 18.762], [-9.946, -0.632, 18.757], [-4.037, 1.358, 18.768], [-1.859, -2.16, 18.791], [-5.796, -0.173, 18.808], [-7.748, -4.106, 18.825], [-3.813, -6.096, 18.822], [-4.222, -1.988, 20.087], [-8.166, -0.019, 20.094], [-6.19, -5.92, 20.11], [-10.125, -3.963, 20.102], [-4.403, -4.306, 20.147], [-8.346, -2.339, 20.152], [-2.45, -0.381, 20.147], [-6.378, 1.591, 20.147], [-2.202, -2.95, 20.96], [-6.129, -0.989, 20.948], [-4.163, -6.887, 20.964], [-8.095, -4.913, 20.963], [-6.346, -3.384, 21.0], [-10.286, -1.416, 21.009], [-4.388, 0.546, 20.997], [-8.325, 2.507, 21.003], [-3.973, -3.548, 22.285], [-7.913, -1.578, 22.278], [-2.007, 0.378, 22.285], [-5.95, 2.35, 22.283], [-5.75, -5.164, 22.337], [-9.693, -3.199, 22.333], [-3.787, -1.238, 22.333], [-7.735, 0.734, 22.334], [-6.002, -2.584, 23.134], [-9.948, -0.618, 23.16], [-4.04, 1.355, 23.129], [-7.981, 3.302, 23.157], [-3.821, -6.092, 23.204], [-7.74, -4.111, 23.184], [-1.85, -2.161, 23.215], [-5.783, -0.182, 23.159]]}}, {"contact_face": "(100)", "contact_strains_percent": [0.3, 0.3], "area_angstrom2": 77.2, "formula": "As20Co48Ga42P20Si48", "electron_barrier_eV": 1.06, "hole_barrier_eV": 0.74, "interface_energy_J_per_m2": 1.83, "k_mesh": [4, 4, 1], "largest_force_eV_per_angstrom": 0.081, "relaxation_settled": true, "thickest_mixed_layer_angstrom": 0.0, "contact_atoms": 96, "contact_atoms_over_3.6_angstrom_from_the_semiconductors": 67, "structure_from_the_learned_potential": {"lattice_angstrom": [[-7.861, 3.931, 0.0], [-3.93, -7.861, 0.0], [-4.057, 1.653, 36.705]], "species": ["Co", "Co", "Co", "Co", "Si", "Si", "Si", "Si", "Si", "Co", "Si", "Si", "Co", "Co", "Co", "Si", "Co", "Co", "Co", "Co", "Si", "Si", "Si", "Si", "Co", "Si", "Si", "Si", "Co", "Si", "Co", "Co", "Ga", "Ga", "Ga", "Ga", "Ga", "As", "As", "As", "As", "As", "Ga", "Ga", "Ga", "Ga", "Ga", "P", "P", "P", "P", "P", "Ga", "Ga", "Ga", "Ga", "Ga", "As", "As", "As", "As", "As", "Ga", "Ga", "Ga", "Ga", "Ga", "P", "P", "P", "P", "P", "Ga", "Ga", "Ga", "Ga", "Ga", "As", "As", "As", "As", "As", "Ga", "Ga", "Ga", "Ga", "Ga", "P", "P", "P", "P", "P", "Ga", "Ga", "Ga", "Ga", "Ga", "As", "As", "As", "As", "As", "Ga", "Ga", "Ga", "Ga", "Ga", "P", "P", "P", "P", "P", "Ga", "Ga", "Co", "Co", "Si", "Si", "Si", "Co", "Co", "Si", "Si", "Si", "Si", "Si", "Co", "Co", "Co", "Co", "Co", "Si", "Co", "Si", "Co", "Co", "Si", "Si", "Si", "Si", "Si", "Co", "Si", "Co", "Co", "Co", "Co", "Co", "Co", "Co", "Si", "Si", "Si", "Si", "Si", "Si", "Si", "Si", "Co", "Co", "Co", "Co", "Co", "Co", "Co", "Co", "Si", "Si", "Si", "Si", "Si", "Si", "Si", "Si", "Co", "Co", "Co", "Co"], "cartesian_positions_angstrom": [[-8.018, 1.798, -16.24], [-9.996, -2.147, -16.233], [-4.106, -0.171, -16.209], [-6.086, -4.119, -16.193], [-2.485, -1.977, -16.162], [-4.458, -5.9, -16.141], [-6.42, -0.001, -16.127], [-8.384, -3.946, -16.108], [-8.984, -0.248, -15.38], [-1.567, -0.042, -15.337], [-10.948, -4.185, -15.321], [-5.067, -2.247, -15.305], [-7.456, -2.019, -15.312], [-3.538, -3.982, -15.309], [-5.507, 1.94, -15.288], [-7.027, -6.161, -15.275], [-1.696, -2.399, -14.093], [-3.675, -6.33, -14.065], [-5.619, -0.439, -14.038], [-7.586, -4.362, -13.939], [-3.314, -0.688, -13.891], [-9.231, -2.544, -13.867], [-5.285, -4.601, -13.775], [-7.237, 1.376, -13.763], [-8.136, -0.611, -13.278], [-0.73, -0.444, -13.224], [-2.578, -4.347, -13.182], [-4.688, 1.557, -13.168], [-4.264, -2.647, -13.14], [-6.593, -2.35, -13.134], [-6.252, -6.64, -13.117], [-10.114, -4.508, -13.087], [-8.342, -4.019, -11.434], [-3.43, 0.138, -11.262], [-3.974, -3.908, -11.144], [-7.982, -0.045, -11.114], [-11.239, -3.971, -11.083], [-3.892, -1.868, -9.819], [-7.915, -2.085, -9.79], [-7.888, -5.848, -9.776], [-3.915, -5.903, -9.772], [-7.869, 1.939, -9.707], [-5.915, -1.965, -8.366], [-5.925, -5.881, -8.328], [-9.818, -1.962, -8.275], [-5.879, 1.919, -8.28], [-1.977, -1.95, -8.277], [-9.836, -3.949, -6.955], [-1.967, -3.924, -6.951], [-5.874, -3.92, -6.984], [-5.899, -0.037, -6.96], [-1.969, 0.024, -6.961], [-7.861, -3.931, -5.61], [-7.861, 0.0, -5.61], [-3.93, -3.931, -5.61], [-3.93, 0.0, -5.61], [0.0, 0.0, -5.61], [-7.861, -1.965, -4.171], [-7.861, 1.965, -4.171], [-3.93, -1.965, -4.171], [-3.93, 1.965, -4.171], [-3.93, -5.896, -4.171], [-9.826, -1.965, -2.731], [-1.965, -1.965, -2.731], [-5.896, -1.965, -2.731], [-5.896, 1.965, -2.731], [-5.896, -5.896, -2.731], [-9.826, -3.931, -1.39], [-1.965, -3.931, -1.39], [-5.896, -3.931, -1.39], [-5.896, 0.0, -1.39], [-1.965, 0.0, -1.39], [-7.861, -3.931, -0.048], [-7.861, 0.0, -0.048], [-3.93, -3.931, -0.048], [-3.93, 0.0, -0.048], [0.0, 0.0, -0.048], [-7.861, -1.965, 1.39], [-7.861, 1.965, 1.39], [-3.93, -1.965, 1.39], [-3.93, 1.965, 1.39], [-3.93, -5.896, 1.39], [-9.826, -1.965, 2.83], [-1.965, -1.965, 2.83], [-5.896, -1.965, 2.83], [-5.896, 1.965, 2.83], [-5.896, -5.896, 2.83], [-9.826, -3.931, 4.172], [-1.965, -3.931, 4.172], [-5.896, -3.931, 4.172], [-5.896, 0.0, 4.172], [-1.965, 0.0, 4.172], [-7.861, -3.931, 5.513], [-7.861, 0.0, 5.513], [-3.93, -3.931, 5.513], [-3.93, 0.0, 5.513], [0.0, 0.0, 5.513], [-7.819, -1.953, 7.007], [-7.826, 1.989, 6.965], [-3.975, -1.989, 6.899], [-4.007, 1.974, 6.944], [-3.968, -5.916, 6.989], [-2.021, -1.749, 8.256], [-9.804, -1.98, 8.408], [-6.018, -5.89, 8.381], [-5.839, -2.085, 8.464], [-5.891, 1.813, 8.525], [-5.646, -4.058, 9.742], [-9.818, -3.9, 9.777], [-5.574, -0.209, 9.846], [-2.44, 0.057, 9.739], [-9.29, 0.673, 9.914], [-3.392, -4.544, 10.326], [-8.136, 3.432, 10.447], [-3.966, -0.447, 11.439], [-10.354, -2.565, 11.725], [-8.53, -4.238, 11.734], [-2.694, -2.332, 11.756], [-6.723, -0.291, 11.756], [-8.245, 1.424, 11.821], [-6.246, -4.378, 11.841], [-4.756, -6.144, 11.973], [-5.179, -2.451, 12.436], [-3.259, 1.462, 12.457], [-9.162, -0.631, 12.57], [-7.122, 3.287, 12.716], [-7.629, -2.291, 12.699], [-1.694, -0.327, 12.727], [-5.611, 1.604, 12.704], [-3.674, -4.25, 12.763], [-5.76, -0.774, 13.887], [-3.484, -0.919, 13.928], [-1.871, -2.743, 13.959], [-9.394, -2.913, 13.965], [-7.758, -4.676, 13.972], [-3.831, -6.673, 14.01], [-7.41, 1.006, 13.987], [-5.469, -4.825, 14.026], [-4.806, 1.268, 14.784], [-6.781, -2.647, 14.792], [-0.916, -0.705, 14.823], [-4.384, -2.842, 14.864], [-2.856, -4.616, 14.844], [-2.424, 1.067, 14.88], [-8.316, -0.915, 14.879], [-6.343, 3.008, 14.913], [-10.125, -2.462, 16.144], [-8.16, 1.465, 16.13], [-6.198, -4.416, 16.148], [-4.239, -0.492, 16.11], [-8.503, -4.243, 16.183], [-6.538, -0.323, 16.163], [-4.583, -6.216, 16.194], [-2.613, -2.282, 16.174], [-7.16, 3.356, 17.016], [-9.12, -0.572, 17.007], [-3.23, 1.394, 16.998], [-5.19, -2.528, 16.993], [-7.602, -2.311, 17.058], [-5.638, 1.608, 17.056], [-3.667, -4.275, 17.064], [-1.705, -0.352, 17.061], [-3.822, -6.667, 18.316], [-1.853, -2.735, 18.306], [-7.753, -4.697, 18.306], [-5.785, -0.767, 18.299], [-9.374, -2.902, 18.38], [-7.406, 1.028, 18.374], [-5.437, -4.871, 18.368], [-3.473, -0.934, 18.358], [-2.856, -4.622, 19.196], [-0.895, -0.687, 19.201], [-6.791, -2.654, 19.185], [-4.822, 1.282, 19.181], [-6.358, 3.026, 19.248], [-8.321, -0.911, 19.243], [-2.408, 1.056, 19.238], [-4.373, -2.871, 19.218]]}, "structure_relaxed_in_r2scan": {"lattice_angstrom": [[-7.861, 3.931, 0.0], [-3.93, -7.861, 0.0], [-4.031, 1.685, 36.718]], "species": ["Co", "Co", "Co", "Co", "Si", "Si", "Si", "Si", "Si", "Co", "Si", "Si", "Co", "Co", "Co", "Si", "Co", "Co", "Co", "Co", "Si", "Si", "Si", "Si", "Co", "Si", "Si", "Si", "Co", "Si", "Co", "Co", "Ga", "Ga", "Ga", "Ga", "Ga", "As", "As", "As", "As", "As", "Ga", "Ga", "Ga", "Ga", "Ga", "P", "P", "P", "P", "P", "Ga", "Ga", "Ga", "Ga", "Ga", "As", "As", "As", "As", "As", "Ga", "Ga", "Ga", "Ga", "Ga", "P", "P", "P", "P", "P", "Ga", "Ga", "Ga", "Ga", "Ga", "As", "As", "As", "As", "As", "Ga", "Ga", "Ga", "Ga", "Ga", "P", "P", "P", "P", "P", "Ga", "Ga", "Ga", "Ga", "Ga", "As", "As", "As", "As", "As", "Ga", "Ga", "Ga", "Ga", "Ga", "P", "P", "P", "P", "P", "Ga", "Ga", "Co", "Co", "Si", "Si", "Si", "Co", "Co", "Si", "Si", "Si", "Si", "Si", "Co", "Co", "Co", "Co", "Co", "Si", "Co", "Si", "Co", "Co", "Si", "Si", "Si", "Si", "Si", "Co", "Si", "Co", "Co", "Co", "Co", "Co", "Co", "Co", "Si", "Si", "Si", "Si", "Si", "Si", "Si", "Si", "Co", "Co", "Co", "Co", "Co", "Co", "Co", "Co", "Si", "Si", "Si", "Si", "Si", "Si", "Si", "Si", "Co", "Co", "Co", "Co"], "cartesian_positions_angstrom": [[-8.042, 1.762, -16.221], [-10.012, -2.184, -16.211], [-4.125, -0.219, -16.204], [-6.108, -4.163, -16.181], [-2.51, -2.003, -16.173], [-4.482, -5.931, -16.149], [-6.446, -0.036, -16.132], [-8.403, -3.979, -16.112], [-8.999, -0.278, -15.383], [-1.59, -0.067, -15.33], [-10.977, -4.214, -15.323], [-5.083, -2.28, -15.325], [-7.471, -2.047, -15.297], [-3.539, -4.017, -15.317], [-5.528, 1.92, -15.284], [-7.056, -6.189, -15.296], [-1.719, -2.422, -14.09], [-3.7, -6.355, -14.053], [-5.656, -0.48, -14.024], [-7.606, -4.394, -13.902], [-3.364, -0.732, -13.912], [-9.263, -2.58, -13.872], [-5.321, -4.655, -13.831], [-7.266, 1.34, -13.789], [-8.158, -0.653, -13.258], [-0.753, -0.476, -13.226], [-2.593, -4.383, -13.213], [-4.714, 1.495, -13.196], [-4.261, -2.739, -13.171], [-6.589, -2.405, -13.137], [-6.301, -6.703, -13.12], [-10.144, -4.549, -13.083], [-8.341, -4.037, -11.466], [-3.268, 0.218, -11.165], [-4.0, -3.807, -11.121], [-7.952, -0.02, -11.117], [-11.198, -3.924, -11.086], [-3.866, -1.792, -9.777], [-7.897, -2.078, -9.802], [-7.864, -5.782, -9.724], [-3.908, -5.852, -9.774], [-7.857, 1.974, -9.707], [-5.905, -1.943, -8.356], [-5.892, -5.854, -8.303], [-9.81, -1.939, -8.284], [-5.881, 1.94, -8.268], [-1.957, -1.94, -8.255], [-9.838, -3.926, -6.952], [-1.96, -3.916, -6.939], [-5.867, -3.896, -6.967], [-5.902, -0.02, -6.949], [-1.961, 0.037, -6.948], [-7.861, -3.931, -5.61], [-7.861, 0.0, -5.61], [-3.93, -3.931, -5.61], [-3.93, 0.0, -5.61], [0.0, 0.0, -5.61], [-7.861, -1.965, -4.171], [-7.861, 1.965, -4.171], [-3.93, -1.965, -4.171], [-3.93, 1.965, -4.171], [-3.93, -5.896, -4.171], [-9.826, -1.965, -2.731], [-1.965, -1.965, -2.731], [-5.896, -1.965, -2.731], [-5.896, 1.965, -2.731], [-5.896, -5.896, -2.731], [-9.826, -3.931, -1.39], [-1.965, -3.931, -1.39], [-5.896, -3.931, -1.39], [-5.896, 0.0, -1.39], [-1.965, 0.0, -1.39], [-7.861, -3.931, -0.048], [-7.861, 0.0, -0.048], [-3.93, -3.931, -0.048], [-3.93, 0.0, -0.048], [0.0, 0.0, -0.048], [-7.861, -1.965, 1.39], [-7.861, 1.965, 1.39], [-3.93, -1.965, 1.39], [-3.93, 1.965, 1.39], [-3.93, -5.896, 1.39], [-9.826, -1.965, 2.83], [-1.965, -1.965, 2.83], [-5.896, -1.965, 2.83], [-5.896, 1.965, 2.83], [-5.896, -5.896, 2.83], [-9.826, -3.931, 4.172], [-1.965, -3.931, 4.172], [-5.896, -3.931, 4.172], [-5.896, 0.0, 4.172], [-1.965, 0.0, 4.172], [-7.861, -3.931, 5.513], [-7.861, 0.0, 5.513], [-3.93, -3.931, 5.513], [-3.93, 0.0, 5.513], [0.0, 0.0, 5.513], [-7.806, -1.949, 6.984], [-7.83, 1.993, 6.968], [-3.988, -1.99, 6.894], [-4.03, 1.974, 6.942], [-3.966, -5.911, 6.982], [-2.036, -1.78, 8.251], [-9.781, -1.992, 8.376], [-6.024, -5.915, 8.364], [-5.842, -2.1, 8.467], [-5.916, 1.792, 8.551], [-5.662, -4.088, 9.727], [-9.83, -3.863, 9.79], [-5.604, -0.238, 9.854], [-2.437, 0.037, 9.703], [-9.318, 0.644, 9.912], [-3.426, -4.532, 10.353], [-8.146, 3.46, 10.457], [-3.975, -0.456, 11.43], [-10.375, -2.557, 11.71], [-8.538, -4.254, 11.746], [-2.701, -2.324, 11.79], [-6.726, -0.278, 11.767], [-8.276, 1.434, 11.805], [-6.248, -4.38, 11.837], [-4.766, -6.159, 12.009], [-5.156, -2.458, 12.44], [-3.266, 1.447, 12.437], [-9.152, -0.634, 12.59], [-7.125, 3.283, 12.715], [-7.623, -2.301, 12.681], [-1.698, -0.331, 12.746], [-5.613, 1.614, 12.685], [-3.67, -4.265, 12.76], [-5.745, -0.75, 13.87], [-3.476, -0.913, 13.952], [-1.86, -2.737, 13.958], [-9.38, -2.913, 13.986], [-7.74, -4.665, 13.95], [-3.812, -6.664, 14.008], [-7.408, 1.008, 13.992], [-5.454, -4.817, 14.044], [-4.801, 1.275, 14.782], [-6.765, -2.639, 14.785], [-0.898, -0.7, 14.841], [-4.378, -2.84, 14.849], [-2.841, -4.616, 14.855], [-2.421, 1.079, 14.866], [-8.317, -0.92, 14.872], [-6.34, 3.008, 14.903], [-10.119, -2.476, 16.16], [-8.154, 1.45, 16.144], [-6.193, -4.428, 16.158], [-4.23, -0.5, 16.123], [-8.496, -4.242, 16.192], [-6.53, -0.322, 16.168], [-4.578, -6.218, 16.209], [-2.608, -2.283, 16.189], [-7.155, 3.355, 17.021], [-9.116, -0.57, 17.01], [-3.227, 1.398, 17.001], [-5.187, -2.527, 16.994], [-7.579, -2.306, 17.044], [-5.618, 1.613, 17.047], [-3.653, -4.268, 17.056], [-1.692, -0.343, 17.058], [-3.819, -6.656, 18.34], [-1.854, -2.721, 18.334], [-7.747, -4.683, 18.332], [-5.779, -0.752, 18.319], [-9.368, -2.903, 18.387], [-7.402, 1.026, 18.378], [-5.432, -4.873, 18.379], [-3.469, -0.935, 18.37], [-2.852, -4.626, 19.198], [-0.894, -0.69, 19.204], [-6.783, -2.655, 19.181], [-4.816, 1.283, 19.184], [-6.364, 3.017, 19.247], [-8.326, -0.922, 19.237], [-2.417, 1.053, 19.245], [-4.384, -2.881, 19.223]]}}], "notes_on_the_results": {"notes": ["the search could add or remove atoms at the chemical potentials given, as if from a reservoir, and the interface energy includes what that gained; had the two crystals been their only source, with pure elements left over or the alloy's proportions shifted, the same cells would give 2.03 J/m², or less if those elements reacted in turn", "along (001) this ordered alloy is a stack of pure planes, and the search tried only three of each face's four endings, so which parent compound's layer meets the contact, and a surplus of up to a plane, may come from that limit or from only a slight preference"]}, "run_times": ["structure search with the learned potential PET-MAD, 2 runs (178 to 190 atoms): 838 to 1,490 s each on 16 vCPUs (AMD EPYC).", "r²SCAN relaxation in our DFT code, 2 runs (178 to 190 atoms): 283 to 1,239 s each on 16 vCPUs (Intel Xeon).", "r²SCAN single point in our DFT code (190 atoms): 927 s on 60 vCPUs (Intel Xeon).", "r²SCAN single point in our DFT code (178 atoms): 362 s on 16 vCPUs (AMD EPYC)."]}